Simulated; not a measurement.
{"formula": "NdAg2Ge2", "space_group": "I4/mmm", "property": "plasma frequency and Fermi velocity", "method": {"name": "r²SCAN", "program": "Our DFT code and BoltzTraP2 26.3.1", "known_error": "In our tests on 28 metals, its plasma frequencies missed the measured ones by 13% in the median and were mostly too high, most of all in the magnets Fe and FeSn, at 1.7 and 2.6 times the measured."}, "notes": ["BoltzTraP2 interpolated the bands from 180 irreducible k-points. The sums over the Fermi surface are at 300 K, without spin–orbit coupling. The plasma frequency is Drude's, unscreened. All electrons are taken to have one mean free path λ, which isn't calculated. Correlations that make electrons heavier are left out.", "The remaining notes are on the crystal's structure and ground state.", "Nd is calculated as trivalent, with its 4f electrons held in the core, so their moment and levels are left out. Its PAW file is pslibrary's, regenerated with an added f projector that was set by agreement with VASP."], "structure": {"cell": {"a": 4.285, "c": 11.049}, "sites": [["Nd", "2a", 0, 0, 0], ["Ag", "4d", 0, 0.5, 0.25], ["Ge", "4e", 0, 0, 0.39]], "relaxed_in": "r²SCAN", "starting_structure": "a calculated one from the Materials Project"}, "values": {"plasma_frequency_eV": 4.32, "rms_fermi_velocity_1e5_m_per_s": 8.42, "resistivity_times_mean_free_path_1e-16_ohm_m2": 22.9, "lowest_plasma_frequency_eV": 3.84, "highest_plasma_frequency_eV": 4.55, "resistivity_times_mean_free_path_along_best_axis_1e-16_ohm_m2": 22.2, "resistivity_times_mean_free_path_along_worst_axis_1e-16_ohm_m2": 24.4}, "ground_state": {"method": "r²SCAN", "program": "our DFT code", "energy_above_hull_meV_per_atom": 0, "magnetic_order_without_4f_moments": "none"}, "notes_on_the_results": {"notes": ["The plasma frequency is 4.55 eV in the ab plane and 3.84 along c, with a root mean square of 4.32. On their own k-mesh, these sums have 0.20 states per eV and atom at the Fermi level.", "The resistivity times λ is 22.2 × 10⁻¹⁶ Ω m² in the ab plane and 24.4 along c, with a harmonic mean of 22.9."]}, "run_times": {"this_property": ["Our DFT code, r²SCAN single point with band energies, 3 runs (5 atoms, 512 k-points): from 12 s (bands at 89 k-points) to 21 s (bands at 320 k-points) on 4 vCPUs (AMD EPYC), summing to 48 s.", "BoltzTraP2, band interpolation and Boltzmann transport, 2 runs (5 atoms, 3 bands): 6 s (89 irreducible k-points) and 7 s (180 irreducible k-points) on 4 vCPUs (AMD EPYC).", "Together these used 4.1 vCPU-minutes."]}}